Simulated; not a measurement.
{"formula": "LiAlB14", "space_group": "Imma", "property": "lattice thermal conductivity", "of": {"temperature_K": 600}, "method": {"name": "the phonons' Boltzmann equation with three-phonon, four-phonon and isotope scattering, and wave-like tunnelling between branches, on forces from r²SCAN", "program": "The DFT code, and phono3py 4.13, with our own scripts for the force constants, the four-phonon rates and the isotopes' scattering", "known_error": "In our test of r²SCAN near 300 K on 7 crystals with such strongly damped phonons, it was typically a factor of 1.4 from the measured value, and mostly too low. Our first tests had four-phonon rates from the quartic constants alone. With this record's method, on r²SCAN's or r²SCAN+rVV10's forces from the DFT code, 68 crystals' conductivities near 300 K lay a median of 12% above their measured values, and missed them by a factor of 1.3 on average. Most of those have no molecular ion."}, "notes": ["The crystal is taken as perfectly ordered, and any mixing of its elements on one kind of site, as in a solid solution, would usually lower the conductivity, and greatly if their masses differ widely.", "The conductivity is a mean over directions, for the perfect lattice as it is at 0 K, whether or not that survives to this temperature.", "The force constants were fitted to the forces in 46 randomly displaced supercells, with Born charges found by perturbation theory with r²SCAN.", "The strongest bonds set the cubic forces' share, which says little of a loosely held atom.", "The carriers' medians are weighted by the heat that each mode carries, and that of the free path needn't be the product of the other two. These medians follow whichever modes still carry the heat, so more scattering can raise them.", "Branches are counted from the lowest at each wavevector.", "The phonons' mesh has 150 wavevectors, and a listed mode's share of the heat is that of all its equivalent wavevectors together. The modes nearest Γ also stand for the longer waves that the mesh misses, so their shares, and those of the lowest frequencies, depend on the mesh. The four-phonon rates are sampled at random, so the lifetime and share of a mode that is scattered mostly that way can be far off.", "Tunnelling between branches is in the conductivity, and is left out of the shares of the heat and of the medians.", "Wavevectors q are in the reciprocal axes of the conventional cell. After ≡ comes the shortest equivalent one.", "The remaining notes are on the crystal's structure and ground state.", "The gap in r²SCAN is typically 20 to 30% too narrow, by our tests."], "caution": "Some of these results are doubtful; see the notes after them.", "values": {"conductivity_W_per_m_K": 3.4, "conductivity_by_axis_W_per_m_K": {"a": 4.2, "b": 2.3, "c": 3.6}, "isotopically_pure_conductivity_W_per_m_K": 3.6, "conductivity_in_100_nm_grains_W_per_m_K": 3.3, "conductivity_by_axis_within_one_100_nm_grain_W_per_m_K": {"a": 4.1, "b": 2.2, "c": 3.5}, "frequency_below_which_heat_is_carried_in_100_nm_grains_cm-1": {"50%": 403, "90%": 700}, "percent_of_heat_by_the_lowest_three_branches_in_100_nm_grains": 16, "lattice_thermal_diffusivity_mm2_per_s": 0.77, "isochoric_heat_capacity_MJ_per_m3_K": 4.36, "heat_carriers": {"median_free_path_nm": 1.8, "median_speed_km_per_s": 3.0, "median_lifetime_ps": 0.7, "percent_of_heat_capacity_that_carries_half_the_heat": 5.2}, "frequency_below_which_heat_is_carried_cm-1": {"50%": 394, "90%": 698}, "percent_of_heat_by_frequency_cm-1": {"0 to 100": 7, "100 to 200": 15, "200 to 300": 10, "300 to 400": 19, "400 to 500": 17, "500 to 600": 6, "600 to 700": 16, "700 to 800": 6, "over 800": 4}, "percent_of_heat_by_branch": {"1": 0, "2": 7, "3": 11, "4": 1, "5": 1, "6": 1, "7 to 96": 80}, "modes_that_carry_the_most_heat": [{"branch": 3, "at": "q = (1/5, 0, 0)", "equivalent_wavevectors": 2, "frequency_cm-1": 110, "speed_km_per_s": 8.6, "lifetime_ps": 2.4, "percent_of_heat": 4.2}, {"branch": 3, "at": "q = (1/5, 0, 1/5)", "equivalent_wavevectors": 4, "frequency_cm-1": 118, "speed_km_per_s": 6.1, "lifetime_ps": 1.8, "percent_of_heat": 2.4}, {"branch": 3, "at": "q = (0, 0, 1/5)", "equivalent_wavevectors": 2, "frequency_cm-1": 80, "speed_km_per_s": 7.7, "lifetime_ps": 2.7, "percent_of_heat": 2.4}, {"branch": 2, "at": "q = (0, 0, 1/5)", "equivalent_wavevectors": 2, "frequency_cm-1": 64, "speed_km_per_s": 7.8, "lifetime_ps": 2.5, "percent_of_heat": 2.3}, {"branch": 8, "at": "q = (1/5, 0, 1/5)", "equivalent_wavevectors": 4, "frequency_cm-1": 194, "speed_km_per_s": 6.2, "lifetime_ps": 1.4, "percent_of_heat": 1.9}, {"branch": 2, "at": "q = (1/5, 0, 0)", "equivalent_wavevectors": 2, "frequency_cm-1": 96, "speed_km_per_s": 8.0, "lifetime_ps": 0.83, "percent_of_heat": 1.2}, {"branch": 9, "at": "q = (1/5, 1/3, 1/5)", "equivalent_wavevectors": 8, "frequency_cm-1": 238, "speed_km_per_s": 10, "lifetime_ps": 0.17, "percent_of_heat": 1.1}, {"branch": 17, "at": "q = (2/5, 2/3, 1/5)", "equivalent_wavevectors": 8, "frequency_cm-1": 374, "speed_km_per_s": 5.9, "lifetime_ps": 0.7, "percent_of_heat": 1.1}], "heat_capacity_weighted_anharmonic_linewidth_percent_of_frequency": 7.2, "that_linewidth_without_four_phonon_scattering_percent": 1.8, "cubic_forces_at_classical_thermal_displacements_percent_of_harmonic": 17, "four_phonon_percent_of_heat_carrying_phonons_scattering": 33, "tunnelling_percent_of_conductivity": 38}, "structure": {"cell": {"a": 5.84, "b": 10.319, "c": 8.12}, "sites": [["Li", "4e", 0, 0.25, 0.6493], ["Al", "4c", 0.25, 0.25, 0.25], ["B", "8h", 0, 0.0856, 0.1696], ["B", "8h", 0, 0.1498, 0.3802], ["B", "8h", 0, 0.1665, 0.9678], ["B", "16j", 0.1589, 0.0622, 0.8357], ["B", "16j", 0.2489, 0.0799, 0.0435]], "relaxed_in": "r²SCAN", "starting_structure": "a calculated one from the Materials Project"}, "ground_state": {"method": "r²SCAN", "program": "dft", "energy_above_hull_meV_per_atom": 0, "magnetic_order": "none"}, "notes_on_the_results": {"notes": ["The isotopes' scattering is by Tamura's formula, with each atom's density of modes from our own sum over 10,416 wavevectors, in place of phono3py's widths.", "The four-phonon rates are our own sum of the golden rule. Beside the quartic constants, their amplitude has the cubic ones in second order, which cancel much of the quartic term where stiff bonds swing. Here four-phonon scattering still gives much of the mean linewidth. Small errors in the fitted constants can spoil that cancellation, so the linewidth may be too high, and the conductivity too low.", "Resonances, which the three-phonon rates already count, are subtracted from the four-phonon ones, and a rate that then falls below zero is set to zero.", "The conductivity along b may not be converged, since the mesh of phonons has no more wavevectors along b than the coarser one that checks it.", "The conductivity would be 79% higher without four-phonon scattering, and unchanged in the relaxation-time approximation. The rise without four-phonon scattering is more than those collisions' share suggests, partly since it rests on modes with little other scattering, which are sampled coarsely.", "Our own correction for the longest sound waves, which phono3py's mesh samples poorly, gives 5% of the conductivity.", "The grains' walls are taken to scatter every phonon. The conductivity in grains includes 1.3 W/(m K) of tunnelling, which was calculated again with the walls' scattering added to the modes' widths. The values by axis within one grain include tunnelling.", "Tunnelling isn't calculated again for the mean values without four-phonon scattering and with one isotope of each element, but is held at 1.3 W/(m K).", "By the fitted force constants, the lowest optical mode at Γ is 52 cm⁻¹, moving the atoms mostly along a, with 87% of its kinetic energy on Li and 12% on Al; and the lowest mode of the waves that double the cell, at the zone-boundary point q = (0, 0, 1) ≡ (0, 1, 0), is 51 cm⁻¹, moving the atoms mostly along a, with 78% of its kinetic energy on Li and 22% on Al. A mode can be low because its atoms are heavy, so these shares needn't show which atom is held most loosely.", "At 600 K its phonons are strongly damped. Heat then also shifts their frequencies, which is left out, and can change the value by a third or more.", "A separate calculation of its harmonic spectrum, by frozen waves, found no imaginary mode at its own wavevectors."]}, "run_times": {"this_property": ["Drawing of randomly displaced supercells: 4 s on 4 vCPUs (AMD EPYC).", "r²SCAN single point, 50 runs: from 7 s (96 atoms, 2×2×2 k-mesh) to 35 s (160 atoms, 18 k-points) on 16 vCPUs (AMD EPYC), summing to 12 min.", "r²SCAN DFPT permittivity and Born charges with their ground state (32 atoms, 72 k-points, further k-points of its own for the field's response): 15 s on 16 vCPUs (AMD EPYC).", "phono3py and our own script, phonon Boltzmann transport with three-phonon scattering and randomly sampled four-phonon processes, after a fit of force constants to given forces (32 atoms, 150 three-phonon q-points): 11 min on 16 vCPUs (AMD EPYC).", "Together these used 6.1 vCPU-hours."]}}